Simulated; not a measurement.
{"film": "amorphous In–Ga–Zn oxide (In:Ga:Zn = 3:1:1)", "defect": "one added H", "series": "Added H atoms in amorphous In–Ga–Zn oxide (In:Ga:Zn = 3:1:1), from site to site", "method": "Plane-wave PAW DFT in our DFT code, at the one k-point (¼, ¼, ¼) and at the film's own fixed lattice. r²SCAN found the structures, with the middle of a smooth cutoff at 330 eV in the searches and then at 540 eV. HSE06, DD-PBE0 and HISS are single points at those structures, at 510 eV. DD-PBE0 has 1/ε∞ = 0.26 of exact exchange, by the film's calculated ε∞, and HISS is a double range-separated hybrid. An even number of electrons was relaxed without spin, and then tested for a lower magnetic state in r²SCAN, but in the hybrids only at saddles with a narrow gap. \"HSE06, relaxed\" is no single point, but has each structure converged again in HSE06. At each charge DFT relaxed starting structures about the site, and for a full shell that stayed there a learned potential proposed more. The lowest form at the site was taken, which needn't be the lowest in the cell. Where hops were searched, it then settled, step by step, into any lower minimum that it reaches with its electrons kept, either over less than 0.2 eV or, if that minimum is no hop away, by a way no higher than its lowest hop. Values are for the settled form unless they say otherwise. H was searched throughout one sphere, of radius 3.5 Å about an O, so its forms lie at different places. At +1 it's a hydroxyl. At −1 it was searched as H⁻ on metal, and separately as a hydroxyl beside two electrons that metals trap within 4.2 Å of the H, and a level takes the lower of those in each method unless it says otherwise. That second search mostly began by drawing two metals together as the O between them made way. It had no learned potential, hops or settling, so how fast its form arises is unknown, and charge 0 wasn't started from it. A hop moves an O or H by over 1.5 Å to another site, or changes what an H is bonded to. It keeps any trapped electrons at every minimum and saddle on its way, and in r²SCAN has a barrier back of at least 0.15 eV. Its barrier is r²SCAN's highest saddle over the start, with no zero-point energy or correction for images. Where it has several, those within 0.1 eV of that one were tested too, and some lower ones, as where its prefactor is large. Its rate adds the waiting time over any of them that lengthens the wait by a quarter or more in some method. An untested one may still be the slowest. A rate is along that one way, and counts no time in any minimum but the start. A hop's end may fall further. A single hop may be undone, so these aren't the activation energies of diffusion. Climbing-image nudged elastic bands (NEBs) ran towards the likeliest neighbouring minima. A saddle was sought at each hump, and any that converged was relaxed down both sides, until saddles, or NEBs with no hump, joined the two ends, or a few rounds had run. The lowest hops found are given, with each sort of end in turn. Rates are from harmonic transition-state theory with quantum modes and no thermal expansion, times Skodje and Truhlar's tunnelling factor for a parabolic barrier. A prefactor is one saddle's rate divided by exp(−barrier/kT), so it includes the zero-point energy, which the barrier leaves out. Every method's rate has r²SCAN's prefactor, in which any other mode within 15 cm⁻¹ of zero counts as 15. The modes are the whole cell's, at the lower cutoff. Structures and charges are r²SCAN's. In, Ga and Zn count as bonded to O within 2.65, 2.35 and 2.5 Å, and to H within 2.45, 2.2 and 2.25. A bond to O is broken or made if it passes that by 0.15 Å on both sides. Coordinates are in Å from the O, the vacant site, the H or the middle of two H.", "film's_making": "The film is modelled by 8 cubic, periodic and stoichiometric cells of 168 atoms, with no surface and no hydrogen of their own. A learned potential cooled each from a melt, at 10 K/ps from 1,900 to 700 K, at no pressure. r²SCAN relaxed the cells to zero pressure, though a cube keeps a shear stress of about 1 GPa, and aged them: it put a vacancy (neutral, and +2) or a proton at each O, or a hydride beside each metal atom, relaxed, undid that and relaxed again, and kept any form that was over 0.04 eV lower with no O–O or metal–metal bond. A wider search can still find lower ones. A sputtered or ALD film isn't made so, and its structure may differ.", "known_errors": "At 34 sites r²SCAN's search was repeated with twice the effort and another seed. Of their 50 lowest barriers, 37 stayed within 0.05 eV. The rest moved by a median of 24%, and three several-fold, mostly as the defect began in another form. At the full cutoff and with opposite finite differences, 12 hops' r²SCAN prefactors moved by 0.08 of a decade (root mean square; 20%), but the harmonic approximation itself wasn't tested. Converged again in cells eight times as large, in r²SCAN at the lower cutoff, 61 barriers moved by 0.10 eV (root mean square; 12% of their mean), and most where the defect rearranges the film widely. Nine more had saddles whose filled level lay over r²SCAN's conduction edge or within 0.3 eV of it, and at least four of those ionised. Even with their electrons kept at the defect, the nine fell by 25% on average (17% in HSE06 at those structures), and two by over 75%. At the same structures, 31 r²SCAN barriers differed in VASP by 0.05 eV (root mean square; 6%). Against the RPA at the same structures, 36 barriers of defects with H were on average 12% lower in r²SCAN, and 7 to 8% in HSE06 and DD-PBE0, while HISS's scattered by 12%. For 24 of bare vacancies, the root mean square difference was 5% in HSE06 and DD-PBE0, 10% in r²SCAN and 14% in HISS. ", "lab_check": "We found no measurement of single hops in a film, or of H⁻'s, so only H⁺'s long-range diffusion was tested. For H⁺ in crystalline In₂O₃, HSE06's diffusivity at 450 °C was 6 times the measured one, within our bar of 30 times, but its activation energy was 44% (0.21 eV) too high, which misses our bar of 25%. In amorphous InGaZnO₄, HSE06's diffusivity (a geometric mean of eight cells) was off from four measured ones by a factor of 12 (from the logarithms' root mean square), within the bar of 30, being about 12 times too low at 100 °C and 19 times too high at 400. Its activation energy was 54% (0.44 eV) over the slope through those four, which misses the bar of 25%, and the other methods' were 46 to 68% over. The search was widened after the first comparison, in which HSE06 had a factor of 14 and 61%. The four are from one study, by way of a later paper's figure, of films rich in H whose ratio we took to be 1:1:1, and don't lie on one line: deuterium's slope up to 200 °C is 0.89 eV, and H's from 300 °C is 1.29. In crystalline ZnO, where we set no bar as measured slopes disagree, HSE06's diffusivity at 300 °C was about 85 times two measured ones, which traps may lower. Models of films' anneals and transistors' drift that were built on like calculations have missed their tests against measurements.", "cell": {"atoms": "In42 Ga14 Zn14 O98", "side_Å": 13.04, "film's_density_g/cm³": 6.27}, "site": "cell 6, site 84, an O that was chosen at random, apart from its cell's others", "charges": [{"charge": "+1", "start": {"hydrogen_is": "a hydroxyl", "hydrogen": [{"nearest_O_Å": 0.993, "next_O_Å": 1.82, "between_those_O_Å": 2.81, "nearest_O's_metals": "In at 2.17 Å (5 O), In at 2.37 Å (6 O), In at 2.55 Å (6 O)", "Bader_charge_e": 0.59}]}, "search": "19 relaxations at neighbouring places, 31 NEBs and 39 saddles", "hops": [{"hop": "the proton moves to another O", "saddles_on_the_way": 1, "H_moves_Å": [0.94], "film's_change": {"furthest_move": "O by 0.33 Å"}, "saddle": {"its_unstable_mode_moves_most": "H", "hydrogen": [{"nearest_O_Å": 1.206, "next_O_Å": 1.29, "between_those_O_Å": 2.5, "nearest_O's_metals": "Ga at 2.01 Å (6 O), Zn at 2.10 Å (4 O), In at 2.22 Å (6 O)", "Bader_charge_e": 0.6}], "atoms_within_3.5_Å_of_the_moving_H_xyz": "H 0.00 0.00 0.00; O -0.20 -0.55 -1.05; O 0.23 0.59 1.12; Zn 1.80 -0.24 -1.59; In -1.86 0.95 1.30; O 0.88 -2.25 0.94; Ga 0.13 -2.52 -0.83; O -1.75 1.93 -0.56; In 1.98 -0.74 1.72; O 2.76 0.40 -0.03; In -1.82 0.37 -2.27; In 2.17 2.15 1.15; O 1.88 -2.16 -1.87; O -1.56 -3.05 0.28; In -0.06 3.17 -1.43", "imaginary_wavenumber_cm⁻¹": 996}, "end": {"hydrogen_is": "a hydroxyl", "hydrogen": [{"nearest_O_Å": 0.977, "next_O_Å": 2.21, "between_those_O_Å": 3.17, "nearest_O's_metals": "Ga at 2.11 Å (6 O), Zn at 2.17 Å (4 O), In at 2.25 Å (6 O)", "Bader_charge_e": 0.57}]}, "end_over_the_start_eV": {"r²SCAN": 0.04, "HSE06": 0.06, "DD-PBE0": 0.06, "HISS": 0.07, "HSE06, relaxed": 0.05}, "barrier_eV": {"r²SCAN": 0.28, "HSE06": 0.31, "DD-PBE0": 0.32, "HISS": 0.39, "HSE06, relaxed": 0.31}, "barrier's_range_across_methods": {"eV": 0.11, "percent_of_their_mean": 34}, "repeats": [{"method": "r²SCAN in VASP 6.6.1, with its usual PAW potentials (In_d, Ga_d, Zn, O and H), at 600 eV and at the same k-point and structures. Where a filled level lies within 0.5 eV of the conduction edge, the lower of a singlet and a triplet is taken. A charged cell's PBEsol start warns of BRMIX, as it begins from neutral atoms.", "barrier_eV": 0.25}], "zero-point_change_eV": -0.12, "rates": {"100 °C": {"prefactor_THz": 310.0, "log10_of_the_rate_per_second": {"r²SCAN": 10.7, "HSE06": 10.3, "DD-PBE0": 10.1, "HISS": 9.2, "HSE06, relaxed": 10.3}, "range_in_decades": 1.5, "H's_rate_over_D's": 4.7}, "250 °C": {"prefactor_THz": 85.0, "log10_of_the_rate_per_second": {"r²SCAN": 11.2, "HSE06": 10.9, "DD-PBE0": 10.8, "HISS": 10.1, "HSE06, relaxed": 11.0}, "range_in_decades": 1.1, "H's_rate_over_D's": 3.0}, "400 °C": {"prefactor_THz": 45.0, "log10_of_the_rate_per_second": {"r²SCAN": 11.5, "HSE06": 11.3, "DD-PBE0": 11.2, "HISS": 10.7, "HSE06, relaxed": 11.3}, "range_in_decades": 0.8, "H's_rate_over_D's": 2.3}}}, {"hop": "the proton moves to another O", "saddles_on_the_way": 1, "H_moves_Å": [0.83], "film's_change": {"furthest_move": "O by 1.02 Å", "move_over_0.5_Å": "2 O", "bonds_broken": "1 In–O and 1 Ga–O", "bonds_made": "1 In–O"}, "saddle": {"its_unstable_mode_moves_most": "H", "hydrogen": [{"nearest_O_Å": 1.207, "next_O_Å": 1.24, "between_those_O_Å": 2.37, "nearest_O's_metals": "Zn at 1.96 Å (4 O), In at 2.16 Å (5 O), In at 2.22 Å (6 O)", "Bader_charge_e": 0.59}], "atoms_within_3.5_Å_of_the_moving_H_xyz": "H 0.00 0.00 0.00; O 1.01 -0.07 -0.65; O -0.59 0.02 1.09; In 1.21 -1.48 1.05; In 1.61 1.59 0.60; In -2.60 0.21 0.66; Zn 0.89 -1.07 -2.33; O -1.05 -1.47 -2.08; O -2.39 1.13 -1.21; O 0.12 -2.96 0.10; O 0.39 2.91 -0.47; O 2.33 0.13 1.88; In -0.68 2.28 -2.04", "imaginary_wavenumber_cm⁻¹": 994}, "end": {"hydrogen_is": "a hydroxyl", "hydrogen": [{"nearest_O_Å": 0.975, "next_O_Å": 2.13, "between_those_O_Å": 2.74, "nearest_O's_metals": "Zn at 2.06 Å (4 O), In at 2.25 Å (6 O), In at 2.25 Å (6 O)", "Bader_charge_e": 0.58}]}, "end_over_the_start_eV": {"r²SCAN": 0.34, "HSE06": 0.31, "DD-PBE0": 0.3, "HISS": 0.21, "HSE06, relaxed": 0.28}, "barrier_eV": {"r²SCAN": 0.69, "HSE06": 0.66, "DD-PBE0": 0.66, "HISS": 0.61, "HSE06, relaxed": 0.66}, "barrier's_range_across_methods": {"eV": 0.09, "percent_of_their_mean": 13}, "zero-point_change_eV": -0.1, "rates": {"100 °C": {"prefactor_THz": 590.0, "log10_of_the_rate_per_second": {"r²SCAN": 5.4, "HSE06": 5.9, "DD-PBE0": 5.9, "HISS": 6.6, "HSE06, relaxed": 5.9}, "range_in_decades": 1.1, "H's_rate_over_D's": 4.7}, "250 °C": {"prefactor_THz": 190.0, "log10_of_the_rate_per_second": {"r²SCAN": 7.6, "HSE06": 7.9, "DD-PBE0": 7.9, "HISS": 8.4, "HSE06, relaxed": 7.9}, "range_in_decades": 0.8, "H's_rate_over_D's": 2.9}, "400 °C": {"prefactor_THz": 110.0, "log10_of_the_rate_per_second": {"r²SCAN": 8.9, "HSE06": 9.1, "DD-PBE0": 9.1, "HISS": 9.5, "HSE06, relaxed": 9.1}, "range_in_decades": 0.6, "H's_rate_over_D's": 2.3}}}, {"hop": "the proton moves to another O", "saddles_on_the_way": 1, "H_moves_Å": [2.32], "film's_change": {"furthest_move": "O by 0.68 Å", "move_over_0.5_Å": "2 O and 1 In", "bonds_broken": "1 In–O"}, "saddle": {"its_unstable_mode_moves_most": "H", "hydrogen": [{"nearest_O_Å": 1.116, "next_O_Å": 1.37, "between_those_O_Å": 2.47, "nearest_O's_metals": "In at 2.05 Å (5 O), In at 2.17 Å (6 O), In at 2.33 Å (5 O)", "Bader_charge_e": 0.62}], "atoms_within_3.5_Å_of_the_moving_H_xyz": "H 0.00 0.00 0.00; O 0.93 0.60 0.14; O -1.14 -0.61 -0.44; In 0.73 1.22 -1.81; In -1.25 -1.73 1.34; O 0.81 -1.78 1.84; In 2.62 -0.38 1.09; In -2.69 0.71 -1.16; In 0.92 2.52 1.46; O 0.41 -0.47 -3.06; O -1.14 1.99 -2.16; O -0.75 1.89 2.51; In -1.20 -2.11 -2.36; O 0.32 -3.09 -1.35; O 0.48 3.37 -0.43; O 2.06 1.02 2.63", "imaginary_wavenumber_cm⁻¹": 335}, "end": {"hydrogen_is": "a hydroxyl", "hydrogen": [{"nearest_O_Å": 0.99, "next_O_Å": 1.77, "between_those_O_Å": 2.76, "nearest_O's_metals": "In at 2.17 Å (5 O), In at 2.22 Å (6 O), In at 2.50 Å (6 O)", "Bader_charge_e": 0.6}]}, "end_over_the_start_eV": {"r²SCAN": 0.68, "HSE06": 0.74, "DD-PBE0": 0.75, "HISS": 0.82, "HSE06, relaxed": 0.73}, "barrier_eV": {"r²SCAN": 1.01, "HSE06": 1.1, "DD-PBE0": 1.12, "HISS": 1.25, "HSE06, relaxed": 1.09}, "barrier's_range_across_methods": {"eV": 0.24, "percent_of_their_mean": 22}, "zero-point_change_eV": -0.13, "rates": {"100 °C": {"prefactor_THz": 1500.0, "log10_of_the_rate_per_second": {"r²SCAN": 1.6, "HSE06": 0.3, "DD-PBE0": 0.1, "HISS": -1.7, "HSE06, relaxed": 0.4}, "range_in_decades": 3.2, "H's_rate_over_D's": 2.7}, "250 °C": {"prefactor_THz": 570.0, "log10_of_the_rate_per_second": {"r²SCAN": 5.1, "HSE06": 4.1, "DD-PBE0": 4.0, "HISS": 2.7, "HSE06, relaxed": 4.2}, "range_in_decades": 2.3, "H's_rate_over_D's": 2.0}, "400 °C": {"prefactor_THz": 350.0, "log10_of_the_rate_per_second": {"r²SCAN": 7.0, "HSE06": 6.3, "DD-PBE0": 6.2, "HISS": 5.2, "HSE06, relaxed": 6.3}, "range_in_decades": 1.8, "H's_rate_over_D's": 1.7}}}]}, {"charge": "−1", "start": {"hydrogen_is": "H on metal", "hydrogen": [{"nearest_O_Å": 2.461, "its_metals": "In at 1.73 Å (5 O)", "Bader_charge_e": -0.38}]}, "search": "22 relaxations at neighbouring places, 12 NEBs and 17 saddles", "ionising": "It can give electrons to the conduction band, as it becomes a hydroxyl. In r²SCAN the lowest such way found has its top 0.50 eV over the start. That is only an upper bound, and has no rate, since the band lies well over its true edge at this k-point. That way is lower than any hop that was found at this charge, so in r²SCAN it would probably ionise first.", "hops": [{"hop": "H moves among the metals", "saddles_on_the_way": 1, "H_moves_Å": [3.85], "film's_change": {"furthest_move": "O by 0.55 Å", "move_over_0.5_Å": "1 O", "bonds_made": "1 In–O and 1 Zn–O"}, "saddle": {"its_unstable_mode_moves_most": "H", "hydrogen": [{"nearest_O_Å": 2.27, "its_metals": "In at 1.83 Å (6 O)", "Bader_charge_e": -0.42}], "atoms_within_3.5_Å_of_the_moving_H_xyz": "H 0.00 0.00 0.00; In 1.33 1.17 -0.48; Ga 0.83 -1.91 -0.91; O 0.82 -0.43 -2.07; O 1.07 1.09 1.78; Ga -2.03 -1.36 -0.01; O -2.19 0.09 1.15; O -0.59 -2.55 0.06; In -0.92 1.52 2.02; O -0.18 2.95 -0.35; O -2.15 -0.97 -1.89; O 0.42 -1.61 2.62; Ga -0.74 -0.42 -3.04; O 2.36 -2.23 0.14; Zn 1.70 -0.33 2.92", "imaginary_wavenumber_cm⁻¹": 217}, "end": {"hydrogen_is": "H on metal", "hydrogen": [{"nearest_O_Å": 2.239, "its_metals": "Ga at 1.77 Å (4 O), In at 1.87 Å (6 O)", "Bader_charge_e": -0.46}]}, "end_over_the_start_eV": {"r²SCAN": 0.7, "HSE06": 0.75, "DD-PBE0": 0.76, "HISS": 0.88}, "barrier_eV": {"r²SCAN": 1.2, "HSE06": 1.34, "DD-PBE0": 1.36, "HISS": 1.64, "HSE06, relaxed": 1.31}, "barrier's_range_across_methods": {"eV": 0.44, "percent_of_their_mean": 32}, "repeats": [{"method": "r²SCAN in VASP 6.6.1, with its usual PAW potentials (In_d, Ga_d, Zn, O and H), at 600 eV and at the same k-point and structures. Where a filled level lies within 0.5 eV of the conduction edge, the lower of a singlet and a triplet is taken. A charged cell's PBEsol start warns of BRMIX, as it begins from neutral atoms.", "barrier_eV": 1.15}], "zero-point_change_eV": -0.08, "rates": {"100 °C": {"prefactor_THz": 100.0, "log10_of_the_rate_per_second": {"r²SCAN": -2.1, "HSE06": -4.1, "DD-PBE0": -4.4, "HISS": -8.1, "HSE06, relaxed": -3.8}, "range_in_decades": 6.0, "H's_rate_over_D's": 1.3}, "250 °C": {"prefactor_THz": 69.0, "log10_of_the_rate_per_second": {"r²SCAN": 2.3, "HSE06": 0.9, "DD-PBE0": 0.7, "HISS": -1.9, "HSE06, relaxed": 1.2}, "range_in_decades": 4.2, "H's_rate_over_D's": 1.3}, "400 °C": {"prefactor_THz": 59.0, "log10_of_the_rate_per_second": {"r²SCAN": 4.8, "HSE06": 3.7, "DD-PBE0": 3.6, "HISS": 1.5, "HSE06, relaxed": 3.9}, "range_in_decades": 3.3, "H's_rate_over_D's": 1.2}}, "notes": ["At the end, relaxing in HSE06 led to another structure, with a move of 0.8 Å, so that has no value."]}, {"hop": "H moves among the metals", "saddles_on_the_way": 1, "H_moves_Å": [4.46], "film's_change": {"furthest_move": "O by 1.14 Å", "move_over_0.5_Å": "2 O", "bonds_broken": "3 In–O", "bonds_made": "2 In–O"}, "saddle": {"its_unstable_mode_moves_most": "H", "hydrogen": [{"nearest_O_Å": 2.277, "its_metals": "In at 1.98 Å (6 O), In at 2.21 Å (5 O)", "Bader_charge_e": -0.47}], "atoms_within_3.5_Å_of_the_moving_H_xyz": "H 0.00 0.00 0.00; In -0.02 1.90 -0.57; In 1.47 -0.20 1.63; O 1.92 1.21 0.15; O -0.18 -1.62 1.72; O -2.09 1.18 -0.16; O -0.38 -1.91 -1.47; In -1.91 -0.07 1.67; O 0.34 0.88 -2.43; In 1.48 -0.86 -1.99; O -0.24 1.04 2.45; Ga -0.89 -2.51 0.27; In -2.32 -0.59 -1.57; O -2.55 -1.62 0.28", "imaginary_wavenumber_cm⁻¹": 120}, "end": {"hydrogen_is": "H on metal", "hydrogen": [{"nearest_O_Å": 2.299, "its_metals": "In at 1.83 Å (5 O), In at 2.03 Å (5 O), In at 2.44 Å (6 O)", "Bader_charge_e": -0.44}]}, "end_over_the_start_eV": {"r²SCAN": 0.76, "HSE06": 0.77, "DD-PBE0": 0.78, "HISS": 0.89, "HSE06, relaxed": 0.72}, "barrier_eV": {"r²SCAN": 1.23, "HSE06": 1.38, "DD-PBE0": 1.4, "HISS": 1.71, "HSE06, relaxed": 1.35}, "barrier's_range_across_methods": {"eV": 0.48, "percent_of_their_mean": 34}, "zero-point_change_eV": -0.09, "rates": {"100 °C": {"prefactor_THz": 1200.0, "log10_of_the_rate_per_second": {"r²SCAN": -1.6, "HSE06": -3.5, "DD-PBE0": -3.8, "HISS": -8.0, "HSE06, relaxed": -3.1}, "range_in_decades": 6.4, "H's_rate_over_D's": 1.2}, "250 °C": {"prefactor_THz": 800.0, "log10_of_the_rate_per_second": {"r²SCAN": 3.0, "HSE06": 1.6, "DD-PBE0": 1.4, "HISS": -1.6, "HSE06, relaxed": 1.9}, "range_in_decades": 4.6, "H's_rate_over_D's": 1.2}, "400 °C": {"prefactor_THz": 650.0, "log10_of_the_rate_per_second": {"r²SCAN": 5.6, "HSE06": 4.5, "DD-PBE0": 4.3, "HISS": 2.0, "HSE06, relaxed": 4.7}, "range_in_decades": 3.6, "H's_rate_over_D's": 1.1}}}]}], "note_on_the_runs": "A run of rough relaxations has up to four, with the time of all and the steps of the longest.", "run_times": ["rough r²SCAN relaxations of a search, in our DFT code, 11 runs (169 atoms): 130 to 530 s each on 8 vCPUs (AMD EPYC).", "rough r²SCAN bands, with their saddles and descents, in our DFT code, 43 runs (169 atoms): 245 to 1,991 s each on 8 vCPUs (AMD EPYC).", "r²SCAN saddle search and single point, in our DFT code, 6 runs (169 atoms): 283 to 476 s each on 8 vCPUs (AMD EPYC).", "single points in HSE06, DD-PBE0, HISS, with the search for lower states, in our DFT code, 10 runs (169 atoms): 38 to 61 s each on one H200.", "HSE06 saddle search and single point, in our DFT code, 5 runs (169 atoms): 29 to 45 s each on one H200.", "r²SCAN relaxation and single point, in our DFT code, 5 runs (169 atoms): 281 to 427 s each on 8 vCPUs (AMD EPYC).", "HSE06 relaxation and single point, in our DFT code, 5 runs (169 atoms): 28 to 35 s each on one H200.", "the whole cell's rough r²SCAN force constants, by finite differences, in our DFT code, 7 runs (169 atoms): 173 to 231 s each on one H200."]}